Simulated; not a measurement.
{"formula": "MgRhPtIn", "space_group": "F-43m", "property": "Bader charges", "method": {"name": "r²SCAN, with Bader's analysis of the density", "program": "our DFT code", "known_error": "In our tests on over 100 crystals, our DFT code's and VASP's mean charges of an element differed by 0.01 e in the median, and by about 0.3 e at most, in perchlorates, where our DFT code's match a calculation with all the electrons."}, "notes": ["A Bader charge is not an oxidation state: in a salt it's usually smaller, and in an alloy it also counts how the atoms share the space.", "Our own script averages the atoms' charges, and gives any maximum of the density on a bond between two like atoms of a non-metal or metalloid to those atoms.", "Electrons between the atoms, as in an electride, count as an atom's unless the density has a maximum there.", "The values leave out spin–orbit coupling."], "values": {"mean_charges_e": {"Mg": 1.62, "Rh": -0.88, "Pt": -1.44, "In": 0.7}, "mean_basin_volumes_Å3": {"Mg": 5.2, "Rh": 20.2, "Pt": 23.7, "In": 15.0}}, "structure": {"cell": {"a": 6.354}, "sites": [["Mg", "4a", 0, 0, 0], ["Rh", "4c", 0.25, 0.25, 0.25], ["Pt", "4d", 0.75, 0.75, 0.75], ["In", "4b", 0.5, 0.5, 0.5]], "relaxed_in": "r²SCAN", "starting_structure": "a calculated one from the Alexandria database"}, "ground_state": {"method": "r²SCAN", "program": "our DFT code", "energy_above_hull_meV_per_atom": 38, "magnetic_order": "none"}, "run_times": {"this_property": ["Our DFT code, r²SCAN single point with Bader charges (4 atoms, 15×15×15 k-mesh): 15 s on 4 vCPUs (AMD EPYC)."]}}